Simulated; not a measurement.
{"formula": "BaNiAs2", "space_group": "Fmm2", "property": "band gap", "method": {"name": "HSE06, without phonons or spin–orbit coupling", "program": "dft", "known_error": "In our tests HSE06 closed several narrow gaps, of up to 0.3 eV, and an optical one of 0.75 eV. A zero can also be false where the real crystal has a lower symmetry."}, "caution": "The crystal's structure or ground state is in some doubt; see the notes after the results.", "structure": {"cell": {"a": 5.953, "b": 22.293, "c": 5.715}, "sites": [["Ba", "8c", 0, 0.1179, 0], ["Ni", "8b", 0.25, 0.25, 0.2487], ["As", "8c", 0, 0.2, 0.4986], ["As", "8d", 0.2075, 0, 0.2846]], "relaxed_in": "r²SCAN", "starting_structure": "a calculated one from the Alexandria database"}, "values": {"band_gap_eV": 0.0}, "ground_state": {"method": "r²SCAN", "program": "dft", "energy_above_hull_meV_per_atom": 54, "band_gap_eV": 0.0, "magnetic_order": "none"}, "notes_on_the_results": {"notes": ["The remaining notes are on the crystal's structure and ground state.", "Another structure of this formula, one built by analogy with a form of BaPdAs₂, in space group Cmcm, lies 21 meV per atom below the crystal."]}, "run_times": {"this_property": ["HSE06 single point with band energies (8 atoms, 135 k-points, bands at 11 k-points): 64 s on 16 vCPUs (Intel Xeon)."]}}